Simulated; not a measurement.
{"material": "amorphous Al₂Hf₂O₇ on InGaAs₂", "family": "amorphous oxides melted in DFT on cubic channels", "design": {"channel": "InGaAs2", "host": "Al", "guest": "Hf", "share": 0.5, "nitrogen": 0}, "what": "one periodic stack of amorphous Al₂Hf₂O₇ and InGaAs₂(001), with two interfaces", "formula": "Al28Ga24Hf28In24As40O110", "method": "A stack is periodic, with two abrupt interfaces on InGaAs₂(001), and has no native oxide, interlayer, hydrogen or fixed charge. Both of the channel's faces end in Ga and In. The insulator has just enough extra anions to take the electrons of the faces' cut bonds. The channel is an unstrained, ordered cell of eight atoms, and not a random alloy. The insulator was first melted and quenched between the faces by the learned potential PET-MAD. It was melted again by Langevin dynamics in r²SCAN (420 eV, Γ point, steps of 3 fs, every mass set to 25 u), for 3.6 ps at 4500 K, and cooled over 8.1 ps. The channel was held as the potential had left it, and its outer three planes were freed below 1100 K. Then r²SCAN relaxed it for up to about eight steps at one k-point, with the channel's inner planes held, and lined up the two sides by the potentials at their atoms. The insulator's edges are medians over 6 cells of the glass alone, which PET-MAD quenched and r²SCAN relaxed. They are from PBE0 with 1/ε∞ of exact exchange, in one snapshot of PET-MAD's zero-point and 300 K vibrations. The channel's edges are HSE06's at r²SCAN's lattice, with the valence edge raised as spin–orbit coupling raises r²SCAN's. The code is our DFT code, but for the channel's lattice and spin–orbit shift and the glass's ε∞, which are VASP's.", "check_against_measurements": {"summary": "This method failed its check, on eight pairs whose measured values were already known, all by internal photoemission in one group. The insulator's conduction edge over the channel's valence edge was 0.46 eV off about its mean miss (root mean square), where 0.35 was asked. The same stacks gave about 0.6 without the DFT melt, and one value for every pair would give 0.22. The edge lay 0.4 eV too low on silicon, on average, with ZrO₂'s 0.9 eV too low, and 0.4 eV too high on Ge and GaAs. Barriers for holes weren't scored. The channel's gap, which the barrier for electrons subtracts, is unchecked, as are the density, the permittivity and the bonds.", "properties": {}}, "caveats": ["The channel's faces keep much of the shape that the potential gave them. In trials, about three quarters of silicon's bonds to the insulator outlasted the DFT melt, and a third of Ge's and GaAs's. A silica-rich glass may melt only in part, as half or more of a silica layer's bonds outlasted it too.", "A stack has a gap if r²SCAN gives it over 0.3 eV at its one k-point. The others are averaged in, and the mean is unsound if they are the majority.", "By our own rule, a cell is partly crystallised if its cations' strongest Bragg peak is over half a perfect crystal's. Glassy ones have 0.15 to 0.4 of it, and some lie between.", "The hybrid's gaps of these glasses can miss those of real films by about 2 eV either way. Silica's is 9.9 eV against a measured 8.9 (Afanas'ev and Stesmans, 2000)."], "against_photoemission": "This very pair wasn't compared. In the check's Al₂O₃ on InGaAs₂, without the DFT melt, the insulator's conduction edge over the channel's valence edge is 0.27 eV below one group's measured value, and the barrier for holes is 1.33 eV above what follows from that group's gap of the insulator. In the check's HfO₂ on InGaAs₂, without the DFT melt, the insulator's conduction edge over the channel's valence edge is within 0.1 eV of one group's measured value, and the barrier for holes is 0.55 eV above what follows from that group's gap of the insulator. This design may miss by another amount.", "this_stack": {"electron_barrier_ev": 3.535, "hole_barrier_ev": 2.587, "r2scan_gap_at_one_k_point_ev": 1.435}, "mean_of_all_stacks": {"electron_barrier_ev": 3.178, "hole_barrier_ev": 2.944, "percent_with_a_gap": 75.0}, "partly_crystallised": false, "strongest_bragg_peak_of_the_cations": 0.164, "mean_atom_of_the_channel_faces": {"bonds_to_insulator_anions": 2.312, "bonds_to_insulator_cations": 0.188, "bonds_along_the_face": 0.0, "share_with_under_four_bonds": 0.0}, "largest_force_left_ev_angstrom": 0.107, "without_the_dft_melt": {"electron_barrier_ev": 3.053, "hole_barrier_ev": 3.069}, "share_of_face_bonds_that_outlasted_the_dft_melt": 0.1, "share_of_insulator_bonds_that_outlasted_it": 0.12, "oxygen_oxygen_bonds": 0, "structure_from_learned_potential": {"lattice_angstrom": [[11.782, 0.0, 0.0], [0.0, 11.782, 0.0], [0.0, 0.0, 31.42]], "sites_fractional": [["Ga", 0.9932, 0.005, 0.4583], ["In", 0.2444, 0.1961, 0.4671], ["Ga", 0.9911, 0.4517, 0.4751], ["In", 0.2772, 0.7936, 0.4775], ["Ga", 0.5256, 0.0146, 0.4564], ["In", 0.7427, 0.2595, 0.4806], ["Ga", 0.5029, 0.5249, 0.4529], ["In", 0.7697, 0.7345, 0.4948], ["As", 0.1266, 0.3601, 0.426], ["As", 0.3954, 0.1263, 0.4139], ["As", 0.1228, 0.8729, 0.4215], ["As", 0.3743, 0.6502, 0.4198], ["As", 0.6194, 0.3761, 0.4216], ["As", 0.8686, 0.1381, 0.423], ["As", 0.646, 0.8653, 0.4248], ["As", 0.8872, 0.6138, 0.4331], ["Ga", 0.0002, 0.2517, 0.3762], ["In", 0.2504, 0.9982, 0.3728], ["Ga", 0.9996, 0.7418, 0.3789], ["In", 0.2491, 0.4999, 0.3764], ["Ga", 0.5056, 0.2589, 0.3721], ["In", 0.7512, 0.0002, 0.3743], ["Ga", 0.5119, 0.7626, 0.3756], ["In", 0.7578, 0.5072, 0.3764], ["As", 0.1151, 0.125, 0.3281], ["As", 0.385, 0.375, 0.3281], ["As", 0.1151, 0.625, 0.3281], ["As", 0.385, 0.875, 0.3281], ["As", 0.6151, 0.125, 0.3281], ["As", 0.885, 0.375, 0.3281], ["As", 0.6151, 0.625, 0.3281], ["As", 0.885, 0.875, 0.3281], ["Ga", 0.0, 0.0, 0.2812], ["In", 0.25, 0.25, 0.2812], ["Ga", 0.0, 0.5, 0.2812], ["In", 0.25, 0.75, 0.2812], ["Ga", 0.5, 0.0, 0.2812], ["In", 0.75, 0.25, 0.2812], ["Ga", 0.5, 0.5, 0.2812], ["In", 0.75, 0.75, 0.2812], ["As", 0.1151, 0.375, 0.2344], ["As", 0.385, 0.125, 0.2344], ["As", 0.1151, 0.875, 0.2344], ["As", 0.385, 0.625, 0.2344], ["As", 0.6151, 0.375, 0.2344], ["As", 0.885, 0.125, 0.2344], ["As", 0.6151, 0.875, 0.2344], ["As", 0.885, 0.625, 0.2344], ["Ga", 0.0, 0.25, 0.1875], ["In", 0.25, 0.0, 0.1875], ["Ga", 0.0, 0.75, 0.1875], ["In", 0.25, 0.5, 0.1875], ["Ga", 0.5, 0.25, 0.1875], ["In", 0.75, 0.0, 0.1875], ["Ga", 0.5, 0.75, 0.1875], ["In", 0.75, 0.5, 0.1875], ["As", 0.1151, 0.125, 0.1406], ["As", 0.385, 0.375, 0.1406], ["As", 0.1151, 0.625, 0.1406], ["As", 0.385, 0.875, 0.1406], ["As", 0.6151, 0.125, 0.1406], ["As", 0.885, 0.375, 0.1406], ["As", 0.6151, 0.625, 0.1406], ["As", 0.885, 0.875, 0.1406], ["Ga", 0.0032, 0.0053, 0.0924], ["In", 0.2469, 0.2506, 0.0911], ["Ga", 0.9958, 0.5044, 0.0957], ["In", 0.2519, 0.7494, 0.093], ["Ga", 0.4966, 0.0083, 0.0944], ["In", 0.7462, 0.2502, 0.0908], ["Ga", 0.4937, 0.5006, 0.0936], ["In", 0.7493, 0.7508, 0.0962], ["As", 0.109, 0.3908, 0.0468], ["As", 0.3753, 0.1113, 0.0428], ["As", 0.1238, 0.877, 0.0439], ["As", 0.3864, 0.6274, 0.0428], ["As", 0.5974, 0.3756, 0.0458], ["As", 0.888, 0.1257, 0.0441], ["As", 0.6249, 0.8873, 0.0516], ["As", 0.8762, 0.6234, 0.049], ["Ga", 0.9703, 0.2875, 0.0009], ["In", 0.2818, 0.9538, 0.9891], ["Ga", 0.9949, 0.751, 0.0055], ["In", 0.2144, 0.5411, 0.9971], ["Ga", 0.478, 0.2496, 0.9978], ["In", 0.7865, 0.9564, 1.0], ["Ga", 0.5268, 0.7552, 0.006], ["In", 0.7251, 0.5135, 0.0022], ["O", 0.4098, 0.7816, 0.6905], ["Hf", 0.8573, 0.658, 0.591], ["O", 0.8431, 0.3431, 0.667], ["O", 0.0818, 0.462, 0.5268], ["Al", 0.5387, 0.7389, 0.8339], ["Al", 0.7843, 0.1788, 0.746], ["O", 0.0813, 0.8915, 0.8902], ["O", 0.7165, 0.2562, 0.7905], ["Al", 0.0947, 0.7945, 0.8464], ["O", 0.9944, 0.0135, 0.5607], ["O", 0.3184, 0.1042, 0.5232], ["O", 0.248, 0.186, 0.768], ["O", 0.8111, 0.0643, 0.779], ["O", 0.0582, 0.6621, 0.8692], ["Hf", 0.161, 0.0662, 0.5491], ["O", 0.7376, 0.5485, 0.6266], ["O", 0.2585, 0.4712, 0.7835], ["Hf", 0.7119, 0.7859, 0.7439], ["O", 0.5848, 0.1804, 0.9653], ["O", 0.6601, 0.3519, 0.5278], ["O", 0.8289, 0.0561, 0.9454], ["O", 0.6162, 0.889, 0.6582], ["Hf", 0.0092, 0.3001, 0.687], ["Al", 0.331, 0.9231, 0.8197], ["Hf", 0.0594, 0.7208, 0.6522], ["O", 0.0187, 0.8405, 0.802], ["Hf", 0.2211, 0.2456, 0.6258], ["O", 0.5483, 0.4906, 0.585], ["Al", 0.866, 0.6052, 0.7849], ["O", 0.4753, 0.2884, 0.6707], ["O", 0.6117, 0.6837, 0.7871], ["Al", 0.6944, 0.3894, 0.8129], ["O", 0.2247, 0.2891, 0.8984], ["Hf", 0.727, 0.73, 0.9252], ["Hf", 0.4113, 0.9242, 0.7288], ["O", 0.4375, 0.837, 0.9697], ["Hf", 0.5384, 0.4263, 0.6492], ["O", 0.4279, 0.5792, 0.6553], ["O", 0.2857, 0.9798, 0.7673], ["O", 0.4201, 0.8213, 0.784], ["O", 0.726, 0.588, 0.5478], ["O", 0.2197, 0.8037, 0.6238], ["O", 0.0646, 0.0308, 0.7391], ["Hf", 0.0036, 0.8787, 0.7413], ["O", 0.6761, 0.425, 0.8661], ["Hf", 0.7708, 0.1958, 0.6356], ["O", 0.9041, 0.3418, 0.5034], ["O", 0.764, 0.804, 0.5781], ["O", 0.5671, 0.4409, 0.7916], ["O", 0.2109, 0.5035, 0.9316], ["O", 0.7964, 0.0208, 0.6164], ["O", 0.2197, 0.0891, 0.9496], ["O", 0.8495, 0.5954, 0.9293], ["Al", 0.1986, 0.9362, 0.6492], ["O", 0.8427, 0.8714, 0.7227], ["O", 0.2375, 0.8001, 0.8289], ["Al", 0.183, 0.0101, 0.8989], ["O", 0.4239, 0.9095, 0.4805], ["O", 0.0588, 0.8965, 0.6703], ["O", 0.9745, 0.8246, 0.6028], ["O", 0.6002, 0.9166, 0.7403], ["Al", 0.214, 0.3253, 0.7848], ["O", 0.0455, 0.6232, 0.5996], ["O", 0.6472, 0.8628, 0.837], ["O", 0.5973, 0.1122, 0.6161], ["O", 0.8191, 0.4673, 0.8022], ["O", 0.1417, 0.2341, 0.5648], ["O", 0.4159, 0.6288, 0.8268], ["Hf", 0.0531, 0.265, 0.8844], ["Al", 0.5349, 0.7469, 0.6572], ["O", 0.167, 0.2041, 0.6855], ["O", 0.9637, 0.4133, 0.8985], ["Al", 0.1989, 0.0847, 0.729], ["O", 0.6036, 0.6581, 0.8844], ["O", 0.2795, 0.9067, 0.9228], ["O", 0.4472, 0.0401, 0.8154], ["O", 0.2568, 0.0436, 0.85], ["Al", 0.6299, 0.0056, 0.6961], ["Al", 0.3149, 0.4039, 0.9154], ["O", 0.9204, 0.8955, 0.4907], ["O", 0.1069, 0.0888, 0.4876], ["O", 0.4374, 0.2933, 0.5433], ["Hf", 0.468, 0.1321, 0.5511], ["O", 0.6505, 0.4558, 0.697], ["Hf", 0.7937, 0.3849, 0.9168], ["Al", 0.295, 0.5369, 0.63], ["Al", 0.5228, 0.4073, 0.5385], ["Hf", 0.9678, 0.0, 0.6236], ["O", 0.5762, 0.1183, 0.4984], ["O", 0.7887, 0.605, 0.7364], ["O", 0.0728, 0.2718, 0.956], ["O", 0.0653, 0.3386, 0.6271], ["O", 0.9072, 0.2674, 0.7432], ["O", 0.5971, 0.7472, 0.5175], ["O", 0.1099, 0.3256, 0.8262], ["Al", 0.2499, 0.7599, 0.5698], ["O", 0.4317, 0.5512, 0.7377], ["O", 0.9392, 0.149, 0.6559], ["O", 0.4466, 0.8471, 0.8624], ["Hf", 0.8247, 0.5162, 0.68], ["Al", 0.1238, 0.5816, 0.5551], ["O", 0.0433, 0.0978, 0.8951], ["O", 0.4344, 0.4545, 0.8849], ["O", 0.2771, 0.9901, 0.6906], ["Hf", 0.4067, 0.4588, 0.8137], ["Hf", 0.7427, 0.4245, 0.578], ["O", 0.1038, 0.3665, 0.7455], ["O", 0.9038, 0.4773, 0.581], ["O", 0.5102, 0.0076, 0.9076], ["Al", 0.4866, 0.8445, 0.525], ["O", 0.3694, 0.762, 0.5374], ["O", 0.1862, 0.8965, 0.5462], ["Hf", 0.9286, 0.9469, 0.9109], ["O", 0.7183, 0.1289, 0.6984], ["Al", 0.5774, 0.5076, 0.8956], ["O", 0.8535, 0.9857, 0.8551], ["Al", 0.582, 0.6346, 0.5581], ["Hf", 0.663, 0.0868, 0.9244], ["Hf", 0.5936, 0.5592, 0.7431], ["O", 0.843, 0.2628, 0.5812], ["O", 0.9091, 0.8448, 0.9694], ["O", 0.7657, 0.2274, 0.901], ["O", 0.5038, 0.534, 0.5102], ["O", 0.3539, 0.2938, 0.8203], ["Hf", 0.6609, 0.9198, 0.5983], ["O", 0.2546, 0.6733, 0.7488], ["Hf", 0.7943, 0.1387, 0.8342], ["Al", 0.3487, 0.642, 0.7035], ["O", 0.9937, 0.4842, 0.6959], ["Al", 0.2187, 0.2335, 0.9521], ["O", 0.8197, 0.7434, 0.7985], ["O", 0.9199, 0.6957, 0.5313], ["O", 0.6185, 0.6936, 0.6999], ["Al", 0.4244, 0.8884, 0.9171], ["O", 0.3678, 0.1457, 0.6113], ["O", 0.5526, 0.7344, 0.602], ["O", 0.1498, 0.049, 0.6169], ["Al", 0.3317, 0.141, 0.8137], ["O", 0.8476, 0.3696, 0.9781], ["O", 0.4886, 0.0568, 0.694], ["O", 0.0501, 0.7115, 0.7186], ["O", 0.9176, 0.2588, 0.8385], ["O", 0.006, 0.5486, 0.7841], ["Al", 0.3207, 0.7121, 0.7959], ["O", 0.2579, 0.6018, 0.5821], ["O", 0.0754, 0.6463, 0.9728], ["O", 0.6869, 0.892, 0.9394], ["Al", 0.4791, 0.1522, 0.6497], ["Hf", 0.0134, 0.8375, 0.5392], ["O", 0.1457, 0.7087, 0.5263], ["O", 0.8945, 0.6683, 0.656], ["Hf", 0.121, 0.5552, 0.736], ["O", 0.3015, 0.3912, 0.6266], ["O", 0.6494, 0.6779, 0.9807], ["O", 0.5264, 0.9548, 0.5597], ["O", 0.2147, 0.5931, 0.6752], ["Al", 0.8002, 0.8503, 0.8373], ["O", 0.3469, 0.3165, 0.9644], ["Hf", 0.02, 0.5738, 0.9172], ["O", 0.6498, 0.4641, 0.9423], ["O", 0.6583, 0.3273, 0.6214], ["Hf", 0.9677, 0.3669, 0.7905], ["Al", 0.5468, 0.9789, 0.8514], ["O", 0.6455, 0.0917, 0.8586], ["Hf", 0.9938, 0.3383, 0.5657], ["O", 0.8507, 0.7969, 0.8864]]}, "structure_after_r2scan_melt": {"lattice_angstrom": [[11.782, 0.0, 0.0], [0.0, 11.782, 0.0], [0.0, 0.0, 31.42]], "sites_fractional": [["Ga", 0.9955, 0.0144, 0.4636], ["In", 0.2272, 0.2107, 0.4723], ["Ga", 0.9804, 0.4771, 0.4831], ["In", 0.2683, 0.7735, 0.4653], ["Ga", 0.4895, 0.9831, 0.4663], ["In", 0.7416, 0.2686, 0.4807], ["Ga", 0.51, 0.5113, 0.4506], ["In", 0.768, 0.7868, 0.4707], ["As", 0.1138, 0.3726, 0.4306], ["As", 0.3804, 0.1207, 0.4213], ["As", 0.1116, 0.8802, 0.4217], ["As", 0.3754, 0.6326, 0.4146], ["As", 0.6262, 0.3646, 0.4193], ["As", 0.8717, 0.1401, 0.4249], ["As", 0.6227, 0.8813, 0.4186], ["As", 0.8909, 0.6276, 0.4325], ["Ga", 0.9978, 0.2505, 0.378], ["In", 0.2485, 0.9972, 0.3741], ["Ga", 0.9996, 0.7462, 0.3766], ["In", 0.2407, 0.4918, 0.3754], ["Ga", 0.4955, 0.2492, 0.3743], ["In", 0.755, 0.0105, 0.3737], ["Ga", 0.5038, 0.7548, 0.3731], ["In", 0.761, 0.509, 0.3781], ["As", 0.1151, 0.125, 0.3281], ["As", 0.385, 0.375, 0.3281], ["As", 0.1151, 0.625, 0.3281], ["As", 0.385, 0.875, 0.3281], ["As", 0.6151, 0.125, 0.3281], ["As", 0.885, 0.375, 0.3281], ["As", 0.6151, 0.625, 0.3281], ["As", 0.885, 0.875, 0.3281], ["Ga", 0.0, 0.0, 0.2812], ["In", 0.25, 0.25, 0.2812], ["Ga", 0.0, 0.5, 0.2812], ["In", 0.25, 0.75, 0.2812], ["Ga", 0.5, 0.0, 0.2812], ["In", 0.75, 0.25, 0.2812], ["Ga", 0.5, 0.5, 0.2812], ["In", 0.75, 0.75, 0.2812], ["As", 0.1151, 0.375, 0.2344], ["As", 0.385, 0.125, 0.2344], ["As", 0.1151, 0.875, 0.2344], ["As", 0.385, 0.625, 0.2344], ["As", 0.6151, 0.375, 0.2344], ["As", 0.885, 0.125, 0.2344], ["As", 0.6151, 0.875, 0.2344], ["As", 0.885, 0.625, 0.2344], ["Ga", 0.0, 0.25, 0.1875], ["In", 0.25, 0.0, 0.1875], ["Ga", 0.0, 0.75, 0.1875], ["In", 0.25, 0.5, 0.1875], ["Ga", 0.5, 0.25, 0.1875], ["In", 0.75, 0.0, 0.1875], ["Ga", 0.5, 0.75, 0.1875], ["In", 0.75, 0.5, 0.1875], ["As", 0.1151, 0.125, 0.1406], ["As", 0.385, 0.375, 0.1406], ["As", 0.1151, 0.625, 0.1406], ["As", 0.385, 0.875, 0.1406], ["As", 0.6151, 0.125, 0.1406], ["As", 0.885, 0.375, 0.1406], ["As", 0.6151, 0.625, 0.1406], ["As", 0.885, 0.875, 0.1406], ["Ga", 0.0072, 0.0033, 0.0894], ["In", 0.255, 0.2414, 0.0902], ["Ga", 0.9994, 0.4974, 0.0943], ["In", 0.2416, 0.7587, 0.0916], ["Ga", 0.5021, 0.0038, 0.0935], ["In", 0.7396, 0.2544, 0.0926], ["Ga", 0.4926, 0.5043, 0.0935], ["In", 0.7513, 0.7509, 0.0951], ["As", 0.1089, 0.3789, 0.0427], ["As", 0.3888, 0.1142, 0.0414], ["As", 0.1206, 0.8832, 0.0374], ["As", 0.3821, 0.6282, 0.0473], ["As", 0.5996, 0.3855, 0.0453], ["As", 0.8854, 0.1353, 0.0444], ["As", 0.6318, 0.8956, 0.0505], ["As", 0.8858, 0.6207, 0.0505], ["Ga", 0.9608, 0.289, 0.9958], ["In", 0.2973, 0.9738, 0.9825], ["Ga", 0.9918, 0.7401, 0.0013], ["In", 0.2149, 0.5396, 0.0018], ["Ga", 0.4868, 0.2658, 0.9954], ["In", 0.7974, 0.973, 0.9963], ["Ga", 0.5216, 0.7565, 0.0121], ["In", 0.7351, 0.5189, 0.0043], ["O", 0.5527, 0.865, 0.6221], ["Hf", 0.3948, 0.7767, 0.6519], ["O", 0.4664, 0.4218, 0.5796], ["O", 0.9539, 0.0744, 0.5765], ["Al", 0.4602, 0.9316, 0.8188], ["Al", 0.5712, 0.9847, 0.7432], ["O", 0.5025, 0.7853, 0.8265], ["O", 0.6484, 0.0777, 0.8853], ["Al", 0.2119, 0.5162, 0.8341], ["O", 0.3207, 0.8114, 0.5925], ["O", 0.0906, 0.1095, 0.4976], ["O", 0.5084, 0.7258, 0.7014], ["O", 0.5941, 0.4984, 0.6537], ["O", 0.0088, 0.7473, 0.8912], ["Hf", 0.285, 0.6451, 0.5671], ["O", 0.3994, 0.4773, 0.7147], ["O", 0.5999, 0.2116, 0.8235], ["Hf", 0.6917, 0.8017, 0.5908], ["O", 0.1725, 0.1384, 0.9799], ["O", 0.1361, 0.6047, 0.5975], ["O", 0.4329, 0.8309, 0.9719], ["O", 0.1942, 0.0225, 0.6147], ["Hf", 0.7907, 0.1334, 0.5936], ["Al", 0.2739, 0.216, 0.9489], ["Hf", 0.9674, 0.6169, 0.6079], ["O", 0.9722, 0.0111, 0.8789], ["Hf", 0.2034, 0.9711, 0.6768], ["O", 0.1069, 0.2751, 0.5697], ["Al", 0.8037, 0.3885, 0.923], ["O", 0.9802, 0.5437, 0.7957], ["O", 0.4098, 0.0756, 0.8122], ["Al", 0.8212, 0.2739, 0.8312], ["O", 0.0272, 0.9001, 0.8043], ["Hf", 0.8856, 0.8736, 0.9035], ["Hf", 0.4674, 0.7353, 0.7636], ["O", 0.6466, 0.6844, 0.9857], ["Hf", 0.4286, 0.4486, 0.6473], ["O", 0.0027, 0.446, 0.6312], ["O", 0.3627, 0.3371, 0.9603], ["O", 0.1811, 0.6694, 0.8354], ["O", 0.8931, 0.3511, 0.4951], ["O", 0.0356, 0.9423, 0.6795], ["O", 0.9723, 0.2515, 0.8453], ["Hf", 0.9307, 0.608, 0.8599], ["O", 0.9417, 0.9783, 0.9548], ["Hf", 0.9277, 0.9065, 0.5583], ["O", 0.9751, 0.5107, 0.5421], ["O", 0.6448, 0.7452, 0.7716], ["O", 0.8373, 0.3612, 0.7851], ["O", 0.4668, 0.5909, 0.9341], ["O", 0.4389, 0.9158, 0.7567], ["O", 0.2418, 0.5238, 0.9372], ["O", 0.5841, 0.7763, 0.9082], ["Al", 0.2339, 0.9162, 0.574], ["O", 0.8522, 0.8027, 0.7358], ["O", 0.0996, 0.6615, 0.9702], ["Al", 0.4416, 0.7453, 0.9252], ["O", 0.3342, 0.2381, 0.5293], ["O", 0.2138, 0.7288, 0.522], ["O", 0.2547, 0.4715, 0.5489], ["O", 0.7389, 0.891, 0.8597], ["Al", 0.2785, 0.5539, 0.7346], ["O", 0.8724, 0.7528, 0.5777], ["O", 0.8651, 0.7803, 0.9664], ["O", 0.985, 0.0794, 0.7541], ["O", 0.846, 0.3809, 0.9773], ["O", 0.2302, 0.7917, 0.6744], ["O", 0.49, 0.5713, 0.7845], ["Hf", 0.2701, 0.057, 0.7729], ["Al", 0.1171, 0.6937, 0.6903], ["O", 0.1807, 0.5641, 0.696], ["O", 0.0948, 0.5234, 0.876], ["Al", 0.0594, 0.1834, 0.7223], ["O", 0.9027, 0.4551, 0.8888], ["O", 0.6061, 0.579, 0.856], ["O", 0.1657, 0.1039, 0.8199], ["O", 0.3204, 0.2315, 0.7766], ["Al", 0.6765, 0.0824, 0.8298], ["Al", 0.3743, 0.4675, 0.9191], ["O", 0.0905, 0.9027, 0.559], ["O", 0.3835, 0.9523, 0.6708], ["O", 0.455, 0.4354, 0.4982], ["Hf", 0.5676, 0.519, 0.5423], ["O", 0.6285, 0.3833, 0.7386], ["Hf", 0.5766, 0.2373, 0.8928], ["Al", 0.9754, 0.411, 0.767], ["Al", 0.5225, 0.7421, 0.5069], ["Hf", 0.6997, 0.7542, 0.7108], ["O", 0.0031, 0.2292, 0.6766], ["O", 0.6704, 0.1362, 0.6398], ["O", 0.5907, 0.2314, 0.9547], ["O", 0.8157, 0.5216, 0.6046], ["O", 0.8364, 0.6905, 0.8142], ["O", 0.278, 0.027, 0.5407], ["O", 0.995, 0.6971, 0.6594], ["Al", 0.9234, 0.3481, 0.6635], ["O", 0.1939, 0.9837, 0.9132], ["O", 0.081, 0.2978, 0.7612], ["O", 0.4644, 0.9559, 0.8789], ["Hf", 0.6236, 0.2568, 0.6881], ["Al", 0.3692, 0.3799, 0.5395], ["O", 0.7177, 0.91, 0.9411], ["O", 0.4634, 0.3761, 0.8028], ["O", 0.5521, 0.1105, 0.7137], ["Hf", 0.1805, 0.7973, 0.7938], ["Hf", 0.8519, 0.3915, 0.5607], ["O", 0.3451, 0.5139, 0.8624], ["O", 0.6058, 0.9845, 0.7986], ["O", 0.7937, 0.6991, 0.8944], ["Al", 0.4082, 0.1065, 0.546], ["O", 0.6523, 0.8105, 0.5256], ["O", 0.2743, 0.3863, 0.6335], ["Hf", 0.0658, 0.0848, 0.9327], ["O", 0.7711, 0.9549, 0.5866], ["Al", 0.6156, 0.9322, 0.8979], ["O", 0.1857, 0.9185, 0.7446], ["Al", 0.6939, 0.5758, 0.6287], ["Hf", 0.3208, 0.0567, 0.8773], ["Hf", 0.6745, 0.7382, 0.8361], ["O", 0.8605, 0.2834, 0.6101], ["O", 0.2907, 0.91, 0.8218], ["O", 0.4114, 0.2158, 0.8702], ["O", 0.4586, 0.0868, 0.5974], ["O", 0.0538, 0.7304, 0.7441], ["Hf", 0.5268, 0.0255, 0.6474], ["O", 0.3679, 0.1001, 0.9389], ["Hf", 0.9897, 0.9036, 0.7367], ["Al", 0.8992, 0.6601, 0.7614], ["O", 0.7768, 0.3352, 0.6833], ["Al", 0.2126, 0.3269, 0.7856], ["O", 0.4858, 0.2927, 0.6611], ["O", 0.757, 0.2063, 0.5414], ["O", 0.4412, 0.6526, 0.5391], ["Al", 0.7181, 0.7482, 0.9437], ["O", 0.6508, 0.9142, 0.7049], ["O", 0.7022, 0.4262, 0.5336], ["O", 0.6337, 0.6356, 0.5813], ["Al", 0.4471, 0.2287, 0.8132], ["O", 0.1829, 0.2205, 0.9035], ["O", 0.2374, 0.4765, 0.7791], ["O", 0.197, 0.116, 0.7147], ["O", 0.2963, 0.7, 0.7575], ["O", 0.7809, 0.5881, 0.7342], ["Al", 0.4791, 0.5, 0.8354], ["O", 0.5959, 0.6189, 0.4838], ["O", 0.746, 0.3024, 0.8811], ["O", 0.9897, 0.2485, 0.9376], ["Al", 0.5014, 0.4442, 0.7547], ["Hf", 0.1164, 0.1126, 0.5635], ["O", 0.8954, 0.9151, 0.4962], ["O", 0.7305, 0.714, 0.6483], ["Hf", 0.9953, 0.0722, 0.82], ["O", 0.3778, 0.6203, 0.6293], ["O", 0.7079, 0.4975, 0.937], ["O", 0.516, 0.0745, 0.5104], ["O", 0.9315, 0.4341, 0.7155], ["Al", 0.7785, 0.4304, 0.7301], ["O", 0.5116, 0.4129, 0.8926], ["Hf", 0.1665, 0.6682, 0.9081], ["O", 0.1762, 0.3613, 0.8376], ["O", 0.428, 0.8406, 0.4838], ["Hf", 0.0634, 0.3444, 0.8846], ["Al", 0.5893, 0.5344, 0.9088], ["O", 0.8157, 0.1257, 0.8183], ["Hf", 0.1491, 0.4215, 0.5993], ["O", 0.3011, 0.755, 0.909]]}, "structure_after_r2scan": {"lattice_angstrom": [[11.782, 0.0, 0.0], [0.0, 11.782, 0.0], [0.0, 0.0, 31.42]], "sites_fractional": [["Ga", 0.9969, 0.0078, 0.466], ["In", 0.2254, 0.2028, 0.4766], ["Ga", 0.9807, 0.4688, 0.4833], ["In", 0.2727, 0.766, 0.4629], ["Ga", 0.493, 0.9827, 0.4644], ["In", 0.7401, 0.265, 0.4801], ["Ga", 0.5053, 0.5087, 0.4509], ["In", 0.7679, 0.7817, 0.4741], ["As", 0.1162, 0.3668, 0.4322], ["As", 0.3767, 0.1192, 0.4221], ["As", 0.1136, 0.8752, 0.4223], ["As", 0.3753, 0.6267, 0.4127], ["As", 0.6212, 0.3633, 0.4189], ["As", 0.8726, 0.1346, 0.4258], ["As", 0.6273, 0.8775, 0.4189], ["As", 0.8909, 0.6243, 0.4331], ["Ga", 0.9979, 0.2506, 0.3789], ["In", 0.2468, 0.9983, 0.3737], ["Ga", 0.9988, 0.7451, 0.3776], ["In", 0.2367, 0.4859, 0.3757], ["Ga", 0.4947, 0.244, 0.3748], ["In", 0.7574, 0.0077, 0.3741], ["Ga", 0.505, 0.7539, 0.3733], ["In", 0.7577, 0.5053, 0.378], ["As", 0.1151, 0.125, 0.3281], ["As", 0.385, 0.375, 0.3281], ["As", 0.1151, 0.625, 0.3281], ["As", 0.385, 0.875, 0.3281], ["As", 0.6151, 0.125, 0.3281], ["As", 0.885, 0.375, 0.3281], ["As", 0.6151, 0.625, 0.3281], ["As", 0.885, 0.875, 0.3281], ["Ga", 0.0, 0.0, 0.2812], ["In", 0.25, 0.25, 0.2812], ["Ga", 0.0, 0.5, 0.2812], ["In", 0.25, 0.75, 0.2812], ["Ga", 0.5, 0.0, 0.2812], ["In", 0.75, 0.25, 0.2812], ["Ga", 0.5, 0.5, 0.2812], ["In", 0.75, 0.75, 0.2812], ["As", 0.1151, 0.375, 0.2344], ["As", 0.385, 0.125, 0.2344], ["As", 0.1151, 0.875, 0.2344], ["As", 0.385, 0.625, 0.2344], ["As", 0.6151, 0.375, 0.2344], ["As", 0.885, 0.125, 0.2344], ["As", 0.6151, 0.875, 0.2344], ["As", 0.885, 0.625, 0.2344], ["Ga", 0.0, 0.25, 0.1875], ["In", 0.25, 0.0, 0.1875], ["Ga", 0.0, 0.75, 0.1875], ["In", 0.25, 0.5, 0.1875], ["Ga", 0.5, 0.25, 0.1875], ["In", 0.75, 0.0, 0.1875], ["Ga", 0.5, 0.75, 0.1875], ["In", 0.75, 0.5, 0.1875], ["As", 0.1151, 0.125, 0.1406], ["As", 0.385, 0.375, 0.1406], ["As", 0.1151, 0.625, 0.1406], ["As", 0.385, 0.875, 0.1406], ["As", 0.6151, 0.125, 0.1406], ["As", 0.885, 0.375, 0.1406], ["As", 0.6151, 0.625, 0.1406], ["As", 0.885, 0.875, 0.1406], ["Ga", 0.0065, 0.0021, 0.0901], ["In", 0.2517, 0.2439, 0.0891], ["Ga", 0.0021, 0.496, 0.0946], ["In", 0.243, 0.7582, 0.092], ["Ga", 0.5018, 0.0061, 0.0941], ["In", 0.7436, 0.2525, 0.0913], ["Ga", 0.4932, 0.5026, 0.0954], ["In", 0.7529, 0.7483, 0.0952], ["As", 0.1078, 0.3776, 0.0423], ["As", 0.3883, 0.1135, 0.0419], ["As", 0.1193, 0.8802, 0.0379], ["As", 0.3831, 0.6276, 0.0481], ["As", 0.5975, 0.3802, 0.0469], ["As", 0.8847, 0.1309, 0.0434], ["As", 0.6334, 0.8914, 0.0508], ["As", 0.8839, 0.6159, 0.0499], ["Ga", 0.9612, 0.2825, 0.9953], ["In", 0.2953, 0.9675, 0.9821], ["Ga", 0.9914, 0.7373, 0.0014], ["In", 0.2173, 0.5384, 0.0019], ["Ga", 0.4859, 0.2625, 0.9956], ["In", 0.7987, 0.9649, 0.9972], ["Ga", 0.5222, 0.7537, 0.0128], ["In", 0.7323, 0.5098, 0.0042], ["O", 0.5491, 0.858, 0.6221], ["Hf", 0.3937, 0.7755, 0.653], ["O", 0.4687, 0.4202, 0.5801], ["O", 0.9503, 0.0692, 0.5791], ["Al", 0.4592, 0.9233, 0.8199], ["Al", 0.5683, 0.981, 0.7438], ["O", 0.5015, 0.7793, 0.8266], ["O", 0.6466, 0.0728, 0.8869], ["Al", 0.209, 0.513, 0.8347], ["O", 0.3162, 0.807, 0.595], ["O", 0.0954, 0.0933, 0.4993], ["O", 0.506, 0.7217, 0.7017], ["O", 0.5918, 0.493, 0.655], ["O", 0.0075, 0.7399, 0.8906], ["Hf", 0.2912, 0.638, 0.5712], ["O", 0.3966, 0.4736, 0.7148], ["O", 0.6003, 0.2031, 0.824], ["Hf", 0.6886, 0.7958, 0.5922], ["O", 0.1708, 0.137, 0.9809], ["O", 0.1334, 0.6003, 0.5941], ["O", 0.4313, 0.827, 0.9721], ["O", 0.1875, 0.0568, 0.6238], ["Hf", 0.7918, 0.131, 0.5949], ["Al", 0.274, 0.2115, 0.9493], ["Hf", 0.9655, 0.6089, 0.6081], ["O", 0.9724, 0.0042, 0.8794], ["Hf", 0.2031, 0.971, 0.6764], ["O", 0.11, 0.2659, 0.5671], ["Al", 0.804, 0.386, 0.9225], ["O", 0.9786, 0.5372, 0.7961], ["O", 0.4087, 0.0694, 0.8144], ["Al", 0.8213, 0.2683, 0.8309], ["O", 0.0274, 0.8951, 0.8047], ["Hf", 0.888, 0.867, 0.904], ["Hf", 0.4658, 0.7288, 0.7643], ["O", 0.6456, 0.6766, 0.9861], ["Hf", 0.4282, 0.4425, 0.6482], ["O", 0.0036, 0.4406, 0.63], ["O", 0.3625, 0.333, 0.9594], ["O", 0.1795, 0.6657, 0.8368], ["O", 0.8912, 0.3463, 0.496], ["O", 0.0381, 0.9298, 0.6802], ["O", 0.9711, 0.2473, 0.8453], ["Hf", 0.9313, 0.6017, 0.8597], ["O", 0.9455, 0.9731, 0.9561], ["Hf", 0.9263, 0.9012, 0.5614], ["O", 0.9788, 0.4971, 0.5429], ["O", 0.6432, 0.7357, 0.7721], ["O", 0.8338, 0.3565, 0.7849], ["O", 0.4652, 0.5871, 0.9334], ["O", 0.4381, 0.9086, 0.7594], ["O", 0.2424, 0.5152, 0.9373], ["O", 0.5852, 0.7702, 0.9076], ["Al", 0.2365, 0.8777, 0.5567], ["O", 0.851, 0.7979, 0.7368], ["O", 0.1054, 0.6643, 0.971], ["Al", 0.4409, 0.7398, 0.9251], ["O", 0.3389, 0.2313, 0.531], ["O", 0.2259, 0.7516, 0.5251], ["O", 0.2585, 0.4707, 0.5467], ["O", 0.7373, 0.8854, 0.8608], ["Al", 0.2759, 0.5506, 0.7352], ["O", 0.8714, 0.746, 0.5778], ["O", 0.8669, 0.7748, 0.9665], ["O", 0.9837, 0.072, 0.7541], ["O", 0.8436, 0.3731, 0.9771], ["O", 0.229, 0.7888, 0.6748], ["O", 0.4847, 0.5663, 0.7852], ["Hf", 0.2708, 0.0483, 0.7747], ["Al", 0.1152, 0.6917, 0.6907], ["O", 0.1791, 0.5633, 0.6965], ["O", 0.0935, 0.5184, 0.8773], ["Al", 0.0613, 0.1783, 0.7229], ["O", 0.9056, 0.449, 0.8893], ["O", 0.6029, 0.5747, 0.8556], ["O", 0.1652, 0.0931, 0.8215], ["O", 0.3208, 0.2252, 0.7779], ["Al", 0.6788, 0.0741, 0.8306], ["Al", 0.3747, 0.4624, 0.9184], ["O", 0.0921, 0.9063, 0.5647], ["O", 0.3841, 0.95, 0.6712], ["O", 0.4567, 0.4297, 0.4984], ["Hf", 0.567, 0.5165, 0.5419], ["O", 0.6251, 0.3814, 0.7373], ["Hf", 0.5777, 0.2332, 0.8935], ["Al", 0.9742, 0.4043, 0.7673], ["Al", 0.5232, 0.74, 0.5061], ["Hf", 0.6996, 0.749, 0.7118], ["O", 0.9985, 0.2222, 0.678], ["O", 0.673, 0.1307, 0.6426], ["O", 0.5907, 0.2315, 0.9555], ["O", 0.8133, 0.5129, 0.6055], ["O", 0.8369, 0.6846, 0.8149], ["O", 0.2801, 0.0155, 0.5432], ["O", 0.993, 0.6885, 0.6595], ["Al", 0.9221, 0.3424, 0.6651], ["O", 0.1973, 0.9778, 0.9164], ["O", 0.0808, 0.2937, 0.762], ["O", 0.4658, 0.9489, 0.8795], ["Hf", 0.6231, 0.2511, 0.6891], ["Al", 0.3716, 0.375, 0.54], ["O", 0.7208, 0.9024, 0.9408], ["O", 0.4679, 0.3689, 0.8037], ["O", 0.5515, 0.1088, 0.7155], ["Hf", 0.1792, 0.793, 0.795], ["Hf", 0.8489, 0.3852, 0.5609], ["O", 0.3434, 0.5096, 0.8626], ["O", 0.608, 0.9783, 0.7983], ["O", 0.7914, 0.692, 0.8951], ["Al", 0.4082, 0.0974, 0.5476], ["O", 0.6503, 0.8031, 0.5267], ["O", 0.2737, 0.3851, 0.6302], ["Hf", 0.0666, 0.079, 0.9338], ["O", 0.7697, 0.9493, 0.5889], ["Al", 0.6164, 0.9273, 0.8981], ["O", 0.1835, 0.9139, 0.7458], ["Al", 0.6915, 0.569, 0.6293], ["Hf", 0.3245, 0.0527, 0.8785], ["Hf", 0.6732, 0.7313, 0.8371], ["O", 0.861, 0.2787, 0.6112], ["O", 0.2903, 0.9026, 0.8224], ["O", 0.4138, 0.2086, 0.8714], ["O", 0.4651, 0.0862, 0.5983], ["O", 0.0514, 0.7256, 0.7455], ["Hf", 0.53, 0.0183, 0.6473], ["O", 0.3695, 0.0959, 0.94], ["Hf", 0.9897, 0.8994, 0.7375], ["Al", 0.9002, 0.6547, 0.762], ["O", 0.774, 0.3341, 0.684], ["Al", 0.2131, 0.3223, 0.7868], ["O", 0.4851, 0.2878, 0.6619], ["O", 0.7557, 0.2055, 0.5421], ["O", 0.4394, 0.651, 0.5376], ["Al", 0.7185, 0.7427, 0.9438], ["O", 0.6454, 0.9095, 0.7044], ["O", 0.7024, 0.424, 0.5325], ["O", 0.6322, 0.6306, 0.5823], ["Al", 0.4475, 0.2208, 0.8141], ["O", 0.1845, 0.2122, 0.9033], ["O", 0.2363, 0.4716, 0.78], ["O", 0.1971, 0.1111, 0.718], ["O", 0.2957, 0.6914, 0.7598], ["O", 0.7837, 0.5838, 0.7336], ["Al", 0.4781, 0.4922, 0.8361], ["O", 0.5924, 0.6168, 0.4823], ["O", 0.7448, 0.2985, 0.8812], ["O", 0.9903, 0.2442, 0.9377], ["Al", 0.4981, 0.4403, 0.7547], ["Hf", 0.1196, 0.0996, 0.5697], ["O", 0.8984, 0.9077, 0.4987], ["O", 0.7265, 0.7066, 0.6491], ["Hf", 0.9952, 0.0655, 0.82], ["O", 0.3787, 0.615, 0.6277], ["O", 0.7053, 0.4928, 0.9369], ["O", 0.5143, 0.0651, 0.511], ["O", 0.932, 0.4297, 0.7158], ["Al", 0.7763, 0.4283, 0.7305], ["O", 0.5113, 0.4071, 0.8927], ["Hf", 0.1663, 0.6619, 0.9084], ["O", 0.1785, 0.3577, 0.8393], ["O", 0.431, 0.8404, 0.4823], ["Hf", 0.0627, 0.3378, 0.885], ["Al", 0.5881, 0.5314, 0.9087], ["O", 0.8171, 0.1187, 0.8193], ["Hf", 0.1458, 0.4131, 0.5951], ["O", 0.3029, 0.7475, 0.9078]]}, "definitions": "The barrier for holes is the channel's valence edge less the insulator's, and that for electrons is the insulator's conduction edge less the channel's. By our own rule, the glass's valence edge passes over one filled level for every 20 anions, which in oxides usually puts it 0.2 to 0.7 eV under the highest, and with nitrogen can put it further. Its conduction edge passes over up to as many empty levels that are spread over fewer than ten atoms.", "run_times": ["r²SCAN and HSE06 on the channel's crystal in our DFT code (8 atoms): 279 s on 16 vCPUs (AMD EPYC).", "melt, quench and vibrations of the glass with PET-MAD, 6 runs (110 atoms): 1,183 to 3,055 s each on 4 vCPUs (AMD EPYC, Intel Xeon).", "r²SCAN relaxation of the glass in our DFT code, 6 runs (110 atoms): 103 to 421 s each on 16 vCPUs (AMD EPYC, Intel Xeon).", "levels of the glass in our DFT code, once with HSE06 and twice with dielectric-dependent PBE0, 6 runs (110 atoms): 289 to 497 s each on 16 vCPUs (AMD EPYC).", "melt and quench of the insulator on the channel with PET-MAD, 4 runs (254 atoms): 802 to 1,471 s each on 16 vCPUs (AMD EPYC, Intel Xeon).", "r²SCAN dynamics of the stack in our DFT code, 156 runs (254 atoms): 1,475 to 5,889 s each on 16 vCPUs (AMD EPYC, Intel Xeon).", "r²SCAN relaxation of the stack in our DFT code, 8 runs (254 atoms): 331 to 896 s each on 16 vCPUs (AMD EPYC)."]}